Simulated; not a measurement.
{"formula": "Zr3Pt3As4", "space_group": "I-43d", "property": "relaxed structure and formation energy", "method": {"name": "r²SCAN", "program": "dft", "known_error": "On compounds other than oxides and halides in our tests, it missed measured formation enthalpies by 0.06 eV per atom and volumes by 1.6% on average. Its competing phases and elements may have used any of our builds. Put on one zero, their energies agreed within 0.13 meV per atom in nine of ten, but about one magnetic run in fifty ended in another state."}, "notes": ["A learned potential took the relaxation's first steps, and DFT finished it. No distortion of lower symmetry was looked for, except any that an order of spins or orbitals brings, so the crystal may be unstable against one.", "The values with spin–orbit coupling rest on a further run, with no atom moved. All the others leave it out.", "The hull is built from a list of measured and predicted phases of these elements, in the same method. Most of those were relaxed by a learned potential and then loosely by DFT, which in a few left the potential's cell as it was.", "In our tests the cohesive energies of 22 transition metals missed by 0.4 eV per atom on average, and a compound carries its elements' errors in proportion.", "The formation energy is relative to ω-Zr (lower in r²SCAN than its usual form), fcc Pt and black As (not its usual form).", "Our list of phases has no other structure of this formula, so none was compared.", "The gap in r²SCAN is typically 20 to 30% too narrow, by our tests."], "values": {"formation_energy_eV_per_atom": -0.996, "energy_above_hull_meV_per_atom": 85, "cohesive_energy_eV_per_atom": 5.55, "band_gap_eV": 1.3, "gap_is_direct": false, "least_direct_gap_eV": 1.39, "density_g_per_cm3": 10.37, "volume_Å3_per_atom": 18.55, "magnetic_order": "none", "formation_energy_with_spin_orbit_eV_per_atom": -0.988, "band_gap_with_spin_orbit_eV": 1.24, "least_direct_gap_with_spin_orbit_eV": 1.33, "dimensions_of_bonding": 3, "is_polar": false, "nearest_neighbours_Å": {"Pt–As": 2.56, "Zr–Pt": 2.77}, "neighbours": {"Zr": "4 Pt at 2.77 Å and 8 As (4 at 3.07 and 4 at 3.20 Å)", "Pt": "4 As at 2.56 Å and 4 Zr at 2.77 Å", "As": "3 Pt at 2.56 Å and 6 Zr (3 at 3.07 and 3 at 3.20 Å)"}, "lowest_mixture_of_other_formulas": [{"formula": "ZrAs", "space_group": "P6_3/mmc", "share_of_atoms": 0.457, "formation_energy_eV_per_atom": -1.332, "structure_is_from": "the Materials Project"}, {"formula": "ZrPt3", "space_group": "P6_3/mmc", "share_of_atoms": 0.286, "formation_energy_eV_per_atom": -1.119, "structure_is_from": "the Materials Project"}, {"formula": "PtAs2", "space_group": "Pa-3", "share_of_atoms": 0.257, "formation_energy_eV_per_atom": -0.592, "structure_is_from": "the Materials Project"}], "energy_above_that_mixture_meV_per_atom": 85}, "structure": {"cell": {"a": 9.054}, "sites": [["Zr", "12a", 0.375, 0, 0.25], ["Pt", "12b", 0.875, 0, 0.25], ["As", "16c", 0.0898, 0.0898, 0.0898]], "relaxed_in": "r²SCAN", "before_relaxation": {"source": "a calculated one from the Open Quantum Materials Database", "space_group": "I-43d", "cell": {"a": 9.085}, "sites": [["Zr", "12a", 0.375, 0, 0.25], ["Pt", "12b", 0.875, 0, 0.25], ["As", "16c", 0.0919, 0.0919, 0.0919]]}}, "notes_on_the_results": {"notes": ["Through its 8 As, Zr shares faces with 8 Zr and 4 Pt, edges with 4 Zr and 2 Pt, and corners with 8 Zr and 8 Pt. Through its 4 As, Pt shares faces with 4 Zr, edges with 2 Zr, and corners with 8 Zr and 8 Pt (Pt–As–Pt 112°).", "No moments survive from a start with parallel spins.", "The band gap is indirect, from a point near k = (0.72, 0.24, 0.24) to a point near k = (0.52, 0, 0). At their nearest, the two edges' k-points lie 0.27 Å⁻¹ apart. The least direct gap lies at a point near k = (0.67, 0.28, 0.28). Here k is in the reciprocal axes of the conventional cell."]}, "run_times": {"relaxation_and_ground_state": ["The learned potential PET-MAD, first guess at the structure, which DFT may not use (20 atoms): 12 s on 4 vCPUs (AMD EPYC).", "r²SCAN single point, 3 runs (20 atoms): from 16 s (3×3×3 k-mesh) to 30 s (3×3×3 k-mesh, spin-polarised) on 4 vCPUs (Intel Xeon), summing to 71 s.", "r²SCAN relaxation (20 atoms, 3×3×3 k-mesh, 5 steps): 27 s on 4 vCPUs (Intel Xeon).", "r²SCAN single point with band energies, 2 runs (20 atoms, 3×3×3 k-mesh, bands at 21 k-points): 45 to 50 s each on 4 vCPUs (Intel Xeon).", "r²SCAN single point with band energies (20 atoms, 3×3×3 k-mesh, bands at 31 k-points): 13 s on 16 vCPUs (AMD EPYC).", "r²SCAN+SOC single point with band energies (20 atoms, 3×3×3 k-mesh, bands at 10 k-points): 50 s on 16 vCPUs (Intel Xeon).", "Together these used 30 vCPU-minutes."]}}